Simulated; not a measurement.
{"fragment": "Ti(NH)I4", "formula": "TiHNI4", "face": "TiN(100)", "about": "Part of a network of reactions for the thermal atomic layer deposition of TiN on itself. The slab was cut from the crystal at rev-vdW-DF2's lattice (a = 4.230 Å), and is 6.4 Å thick, with its lowest 50% of atoms held and N and Ti outermost. In rev-vdW-DF2 it had the lowest surface energy of 6 endings with the film's own formula, of 6 low-index faces that aren't polar, each in its smallest cell. In rev-vdW-DF2's tests of this slab with Cl, CO and an adatom, a finer k-mesh than the energies' moved an energy of adsorption by up to 0.03 eV (1.4%), a wider cell (where the site was the same) by 0.010 eV (0.5%), and more held layers by 0.12 eV (6.2%), where the percentages are of those energies' mean size. Its low work function can bring the program's warning of density in the vacuum, but 7.5 Å more vacuum moved the energies of NH₃, NH₂ and Br by under 0.001 eV (0.1% of their binding). Vibrations are taken on a rigid slab, so by the reduced mass the stretch of a bond to one of its N, other than H's, can be a quarter or more too low.", "method": "Plane-wave PAW DFT. rev-vdW-DF2 made the structures and vibrations, from starts that learned potentials proposed, and r²SCAN+rVV10, optB88-vdW and RPBE are single points on those structures. optB88-vdW is close kin to rev-vdW-DF2, so their agreement shows little, and RPBE has no dispersion, so it binds large fragments too weakly. A star marks what is adsorbed. Each fragment is alone in its cell on a clean face, where a film that grows is crowded and rough. Energies are electronic, with no zero-point energy unless they say so. The slab is Ti48N48, with its lowest 48 atoms held, in a cell of 1.07 nm² by 25 Å, with a dipole correction. Its k-mesh is 2×2 shifted for structures and 3×3 for energies, which are extrapolated from a Gaussian smearing of 0.2 eV. Each energy had a search for lower electronic states. rev-vdW-DF2's also tested for a magnet, and the other methods have spin only where it found one. Free molecules and solids were relaxed in rev-vdW-DF2 too, in cells and meshes of their own, and each method has one cutoff for them and the slab. Atoms count as bonded within 1.22 times the sum of their covalent radii plus 0.1 Å, and hollows of different stacking aren't told apart. Wavenumbers are with the slab held still, so by the reduced mass the stretch of a bond to one of its atoms is too low, by up to about half where that atom is much the lighter.", "search": "The learned potential PET-MAD relaxed 112 starts, which were made by docking it at random sites. It then tried 96 changes to the lowest. Another learned potential relaxed 144 more starts. DFT relaxed 3 of the proposed structures.", "known_errors": ["Against 9 binding energies of H, O and small molecules on Ru, Rh and Ir, derived from measurements, the mean absolute error was 0.33 eV (29% of the mean size) in rev-vdW-DF2, 0.49 (43%) in r²SCAN+rVV10, 0.33 (29%) in optB88-vdW and 0.29 (25%) in RPBE. In rev-vdW-DF2, all of them were too strong. RPBE's error is mostly that of NH₃ and two alkanes, which it binds too weakly or not at all. In rev-vdW-DF2, 7 differences between them of over 0.2 eV (0.61 on average) were 25% off, and 100% had the right sign. So rev-vdW-DF2 missed our pass mark (0.2 eV and 25%, with differences under 50% off and 85% right in sign). Trends between faces are barely tested. No measured case had a halogen, a precursor or a large ligand, or was on Mo or a compound.", "In all 26 whole reactions that were checked against tabulated enthalpies (of metal halides, carbonyls and RuO₄), all four methods put the way from the gaseous precursor to the film too far uphill, by a mean 1.6 to 1.9 eV a molecule (47% to 57% of the mean size). Their spread doesn't show this error, and how it's shared among the steps is unknown.", "A random 75 early fragments were searched again, about three times as hard and from another seed. In rev-vdW-DF2 that found a state over 0.1 eV lower (3% of a mean formation energy) in 6 of them, by at most 0.8 eV. The larger ones among them had had about 50 to 65 starts on PET-MAD, where later ones have 112."], "first_starts_that_became_something_else_on_PET-MAD": {"Ti(NH)I3* + I*": 51}, "formation_energy_eV": {"reaction": "Ti(solid) + 4 HI(g) + NH3(g) → Ti(NH)I4* + 3 H2(g)", "rev-vdW-DF2": -8.08, "r²SCAN+rVV10": -9.01, "optB88-vdW": -8.63, "RPBE": -5.77, "range": "3.24 eV, 41% of their mean size (0.93 eV without RPBE)", "signs": "agree"}, "in_rev-vdW-DF2": {"bonded": "Ti to 1 N and 3 Ti; I to 1 Ti (×3); N to 1 Ti", "bonds_to_the_slab_Å": {"Ti1–N(s)": [2.23], "Ti1–Ti(s)": [2.95, 3.28, 3.28], "I2–Ti(s)": [2.83], "I3–Ti(s)": [2.81], "I4–Ti(s)": [2.81], "N6–Ti(s)": [1.97]}, "own_bonds_Å": {"Ti1–I2": 3.03, "Ti1–I3": 2.82, "Ti1–I4": 2.82, "Ti1–I5": 2.73, "Ti1–N6": 1.84, "N6–H7": 1.02}, "bader_charge_e": -1.2, "bader_charges_e": {"Ti1": 1.7, "I2": -0.56, "I3": -0.49, "I4": -0.49, "I5": -0.49, "N6": -1.24, "H7": 0.38}, "work_function_eV": {"clean": 3.17, "with_it": 5.39}, "d_band_centre_of_the_bonded_atoms_when_clean_eV": 0.79, "largest_move_of_a_slab_atom_Å": 0.27, "wavenumbers_cm-1": "29 33 39 40 60 76 78 82 99 106 113 116 162 193 220 222 479 503 647 663 3416", "poses_and_their_eV_above_it_on_the_structures_mesh": [["Ti to 1 N and 3 Ti; I to 1 Ti (×3); N to 1 Ti", 0.0], ["I to 1 Ti (×4)", 0.44], ["I to 1 Ti (×4)", 0.58]], "structure_Å": "Ti1 0.00 0.00 2.42; I2 -0.59 2.94 2.79; I3 -2.79 -0.31 2.72; I4 2.69 0.78 2.72; I5 0.07 -0.36 5.12; N6 0.35 -1.78 2.08; H7 0.51 -2.53 2.76; Ti(s) 2.07 0.72 -0.02; Ti(s) -2.19 -0.13 -0.02; Ti(s) 0.36 -1.81 0.12; N(s) -0.06 0.29 0.21; Ti(s) -0.48 2.40 0.01"}, "run_times": ["a search for a fragment's poses with the learned potential PET-MAD (103 atoms): 749 s on 16 vCPUs (Intel Xeon).", "relaxations with a learned potential, and not DFT (103 atoms): 21 s on one shared H100.", "rev-vdW-DF2 relaxation of a slab, 4 runs (96 to 103 atoms): 72 to 180 s each on 16 vCPUs (AMD EPYC, Intel Xeon).", "rev-vdW-DF2 single point on a slab, with a search for lower electronic states, 3 runs (96 to 103 atoms): 53 to 634 s each on 16 vCPUs (AMD EPYC, Intel Xeon).", "r²SCAN+rVV10 single point on a slab, with a search for lower electronic states, 2 runs (96 to 103 atoms): 141 to 258 s each on 16 vCPUs (AMD EPYC).", "optB88-vdW single point on a slab, with a search for lower electronic states, 2 runs (96 to 103 atoms): 53 to 109 s each on 16 vCPUs (AMD EPYC).", "RPBE single point on a slab, with a search for lower electronic states, 2 runs (96 to 103 atoms): 46 to 125 s each on 16 vCPUs (AMD EPYC, Intel Xeon).", "rev-vdW-DF2 force constants of an adsorbate by finite differences in the DFT code, 2 runs (103 atoms): 312 to 890 s each on 16 vCPUs (AMD EPYC, Intel Xeon)."]}